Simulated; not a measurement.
{"formula": "HgCdO2", "space_group": "R-3m", "property": "self-trapping of a carrier as a small polaron", "of": {"carrier": "electron"}, "method": {"name": "r²SCAN supercell at one k-point, searched from several distortions in PBEsol, with the carrier's self-interaction avoided by taking its energy from an orbital of the distorted, neutral cell and its forces from a run with a twentieth of it", "program": "VASP 6.6.1, with our DFT code for the permittivities", "known_error": "In 34 cases in oxides and halides, of which only three were free holes, it agreed with measurement on whether a carrier traps itself."}, "notes": ["A starting distortion around a single atom was calculated for Hg, and for no other element.", "The values leave out spin–orbit coupling.", "The remaining notes are on the crystal's structure and ground state.", "The gap of an oxide of Zn, Cd, In or tetravalent Sn in r²SCAN is often half the real one."], "structure": {"cell": {"a": 3.49, "c": 18.682}, "sites": [["Hg", "3a", 0, 0, 0], ["Cd", "3b", 0, 0, 0.5], ["O", "6c", 0, 0, 0.1057]], "relaxed_in": "r²SCAN", "starting_structure": "a calculated one from the Materials Project"}, "values": {"trapping_energy_eV": 0.0}, "ground_state": {"method": "r²SCAN", "program": "our DFT code", "energy_above_hull_meV_per_atom": 0, "magnetic_order": "none"}, "notes_on_the_results": {"notes": ["The supercell has 48 atoms, and its images lie 9.6 Å apart. In that cell, at one mean-value k-point, away from Γ, VASP relaxed two starting distortions with PBEsol, in which none bound the electron, and then the likeliest of them with r²SCAN. In r²SCAN, at that k-point, the undistorted cell's lowest empty orbital is 48% on O, 33% on Hg and 19% on Cd, counting only what lies within spheres about the atoms, which would miss much of it if it is s-like.", "No self-trapped electron was found. From the likeliest starting structure it spread too far to count as localised in both functionals, even when the forces that it exerts on the atoms were artificially increased. So the trapping energy is given as 0. A large polaron, wider than the cell, isn't ruled out."]}, "run_times": {"this_property": ["Our DFT code, r²SCAN DFPT Γ-point phonons, permittivity and Born charges with their ground state (4 atoms, 432 k-points, 1,372-point k-mesh for the density and further k-points of its own for the field's response): 41 s on 16 vCPUs (AMD EPYC)."]}}